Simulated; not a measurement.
{"formula": "NpOI", "space_group": "P4/nmm", "property": "orbital make-up of the electronic states", "method": {"name": "r²SCAN+rVV10, with Löwdin's projections of the states", "program": "our DFT code", "known_error": "In our tests on 61 crystals, our DFT code and VASP agreed within 0.05 eV on a centre and 1 point on a share nine times in ten, but another choice of orbitals often changes a share by 10 to 60% of itself, and typically moves a centre by 0.1 eV, or by 0.3 for an early metal's d and 0.7 for a metal's p."}, "notes": ["Our DFT code projects the states on free atoms' orbitals, made orthogonal by Löwdin's method, and our own script averages over energy, so counts and shares are approximate.", "A shell's centre is the mean energy of the middle 80% of its filled states, over all its element's atoms, and its marks are the means around their 10% and 90% points. Its count includes its share of the bonds, so a formally empty shell has one too.", "What a shell has below the lowest energy that is counted, as in the 2s bands of N, O and F, is left out, so its count can be short.", "Energies are from the valence-band top, and states are counted down to −12 eV. A shell may have gaps between its marks, so its centre is a mean and needn't be a level. Weight in a distant band can pull a mark far out, and the centre too.", "In reality the 5f states of Np are much changed by spin–orbit coupling and by correlation, which are left out, so their figures are only a rough guide.", "The shares of the highest filled and the lowest empty state are means over any states that are degenerate with them. Those within 0.3 eV can differ, since a flatter band nearby can outweigh that state.", "The rest of the states lies in shells that aren't named, such as most elements' outer s, or in no orbital, as between the atoms. Most metals' empty p shells aren't projected on, so their neighbours' counts and shares take in part of that weight.", "The d shell of Np is wide enough to take in part of the neighbours' states, so its weight in the filled states can be too high.", "These states are calculated without spin–orbit coupling, which would split I 5p.", "The remaining notes are on the crystal's structure and ground state.", "A partly filled 5f shell has several states in r²SCAN, and a calculation can end in one that is up to 0.1 eV per atom above the lowest, with another gap and another ranking of the magnetic orders.", "The ground state's moments on neptunium are the spins alone, without the orbital moments that spin–orbit coupling brings. The real moments on neptunium, and their order, may be quite different, or they may vanish.", "r²SCAN puts the filled 5f levels of neptunium too high and the empty ones too low, so the real gap may be much wider than r²SCAN's, as it was by 1.5 to 2 eV in our tests of three dioxides.", "With spin–orbit coupling a gap in r²SCAN+rVV10 is usually too narrow, so it needn't be nearer the real one than the gap without.", "r²SCAN+rVV10 can choose the wrong magnetic order, or give one to a crystal that really has none."], "caution": "The crystal's structure or ground state is in some doubt; see the notes after the results.", "structure": {"origin_choice": 2, "cell": {"a": 4.08, "c": 8.918}, "sites": [["Np", "2c", 0.25, 0.25, 0.127], ["O", "2a", 0.75, 0.25, 0], ["I", "2c", 0.25, 0.25, 0.6717]], "relaxed_in": "r²SCAN+rVV10", "starting_structure": "a measured one from the Crystallography Open Database"}, "values": {"filled_shells": {"Np 6d": {"electrons_per_atom": 1.3, "centre_eV": -5.02, "lower_mark_eV": -6.2, "upper_mark_eV": -2.2}, "Np 5f": {"electrons_per_atom": 4.2, "centre_eV": -0.41, "lower_mark_eV": -2.6, "upper_mark_eV": -0.1}, "O 2p": {"electrons_per_atom": 4.7, "centre_eV": -5.22, "lower_mark_eV": -6.2, "upper_mark_eV": -3.8}, "I 5p": {"electrons_per_atom": 5.2, "centre_eV": -3.55, "lower_mark_eV": -4.9, "upper_mark_eV": -2.7}}, "shares_within_0.3_eV_of_the_valence_band_top_percent": {"Np 5f": 90, "O 2p": 4, "Np 6d": 4, "I 5p": 2, "the rest": 1}, "shares_within_0.3_eV_of_the_conduction_band_bottom_percent": {"Np 5f": 89, "Np 6d": 7, "I 5p": 1, "O 2p": 1, "the rest": 2}, "shares_of_the_highest_filled_state_percent": {"Np 5f": 87, "O 2p": 5, "Np 6d": 4, "I 5p": 3, "the rest": 1}, "shares_of_the_lowest_empty_state_percent": {"Np 5f": 89, "Np 6d": 8, "O 2p": 1, "the rest": 1}}, "ground_state": {"method": "r²SCAN+rVV10", "program": "our DFT code", "energy_above_hull_meV_per_atom": 0, "magnetic_order": "antiferromagnetic", "kind_of_order_is_decided_in_this_method": false}, "notes_on_the_results": {"notes": ["The remaining notes are on the crystal's structure and ground state.", "The magnetic order is undecided, since the states that were compared may fill their orbitals differently.", "In rougher runs, whose k-points may differ, another magnetic order has nearly the lowest one's energy, and a gap in r²SCAN+rVV10 that is about 0.3 eV narrower. Relaxing the crystal in its magnetic order failed or led to another order, so its structure is not its own minimum.", "An earlier run with moments ended about 11 meV per atom below the ground state that is given, in a state of the electrons that the final runs didn't find again. So the crystal's energy is probably too high by about that, and the differences between its magnetic orders are in doubt."]}, "run_times": {"this_property": ["Our DFT code, r²SCAN+rVV10 single point with density of states (12 atoms, 54 k-points, 686-point k-mesh for the density of states, spin-polarised): 66 s on 16 vCPUs (AMD EPYC)."]}}